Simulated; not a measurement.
{"property": "local vibrational modes of a defect", "host": "bulk 2H-WS₂", "formula": "WS2", "defect": "a vacancy of S paired with an interstitial H", "symbol": "v_S–H_i", "charge": "-1", "space_group_of_the_host": "P6_3/mmc", "series": ["Local modes of an interstitial H paired with another defect, in bulk 2H-WS₂", "Local modes of v_S–H_i in bulk 2H-WS₂, by charge", "Local modes of v_S–H_i(-1) across hosts"], "method": "Every value is calculated by DFT, and not measured, in the plane-wave PAW program VASP 6.6.1, and is in the meta-GGA r²SCAN unless it's under another method's name. The cell has 72 sites, on the measured lattice (Schutte et al., Journal of Solid State Chemistry, 1987, doi:10.1016/0022-4596(87)90057-0), with one mean-value k-point, a cutoff of 500 eV and the PAW files H_GW, S_GW and W_sv_GW. Its charge has a uniform background, and its forces no correction for that. Each run began with a rough one in PBEsol, from neutral atoms, whose mismatch in charge can set off a BRMIX warning there. The form and spin that it starts from were the lowest at this charge in HSE06, in a search of many sites, shapes and spins in our DFT code, on an earlier build, in which this charge is stable for some Fermi levels. That leaves out states whose carrier spreads into the host's bands. Such a search misses a lower form in about 4% of cases. r²SCAN relaxed that start, and moved the light atom (H#1) by ±0.02 Å along three axes. The other force constants began as the perfect supercell's in r²SCAN, with guessed springs for new bonds. Those that a local mode needs were then calculated, by further moves along it, until at least 95% of it lay along calculated moves. That analysis is by our own code. To compare methods, the screened hybrid HSE06 and the GGAs PBEsol and RPBE were each set to relax the defect in that cell, and to move it there along the highest of those modes, up to three (only the highest of a degenerate set), allowing for a small change in their shape. All keep that one lattice. Each method's own would change its values. There is no dispersion term, spin–orbit coupling, temperature or zero-point expansion of the lattice.", "lab_check": "For modes of H, r²SCAN passed a check against 43 measured lines, mostly stretches, in Si, Ge, III–V and II–VI compounds and oxides. Taking the anharmonic fundamental where one is given, it was 3.3% off on average and 12% at worst, and its changes between defects in one host were 15% off, with the right sign in all 61 that were over 3%. Ten of those stretches have only a harmonic value, which was 5% too high on average. With the same anharmonic shifts, HSE06 was about 4% off (mostly too high), PBEsol 6% (mostly too low) and RPBE 3%. Over both H and heavier atoms, 45 isotope shifts were 4.6% off. Most of the measured lines were read in abstracts, reviews and tables, and no mode in a gap of the host's bands was among them.", "known_error": "In 95 defects in oxides, nitrides and other crystals with wide gaps, a cell of about twice this size changed local modes by 0.5% on average and 2.6% at most, but for one that relaxed otherwise. A 2×2×2 k-mesh changed those of about 120 defects by 0.2% on average and 3% at most. Harder PAW files at 950 eV changed 115 defects' modes by 0.5% on average and 7% at most. Moving every atom changed three defects' by at most 0.2%. A mode near a band's edge can count as local in one cell and not in another, and one can be missed if it's weakly localised, above all in a gap, or if it lies mostly on a displaced neighbour. Under 1,000 cm⁻¹ HSE06's values, which come from its forces, are now and then rough. ", "definitions": "A local mode here lies outside the perfect crystal's phonon bands (over 1% above their top, or in a gap and 2.5% clear of them), and has at least 30% of its kinetic energy on the light atoms and their neighbours. The defect's other atoms may have modes of their own, which are given apart, and only where they were calculated and lie over 2% above the bands. The point group is that of the atoms within about 3 Å of the defect, to 0.05 Å. Modes that it makes degenerate are given as one, at their mean, since the cell's shape and its k-points can split them, and can lower the point group too. Wavenumbers are harmonic unless they're called anharmonic, and are for each element's commonest isotope. Whether a mode shows in infrared absorption or Raman scattering isn't calculated. A light atom's force constants and own wavenumbers are with every other atom held, along its three principal axes, and aren't lines of a spectrum. Its quartiles are those of the wavenumbers among which its kinetic energy along that axis is shared once all atoms move. Inside the host's bands these are rough, since they rest mostly on the perfect crystal's force constants, and are no sharp lines. A small v is a vacancy.", "notes": ["In the search another spin lay within about 0.1 eV, so its spin is undecided."], "structure_in_r²SCAN": {"shape": "One H lies between the sites, with 3 W at 2.03 to 2.04 Å. A 3-fold site of S is empty, 0.65 Å from the H.", "point_group": "C3v", "atoms_Å": {"H#1": "0.000 0.000 0.000", "W#2": "1.552 -0.894 0.950", "W#3": "-1.557 -0.895 0.951", "W#4": "-0.003 1.799 0.955", "S#5": "-0.002 0.002 2.535"}, "largest_force_left_eV/Å": 0.008}, "electrons_in_r²SCAN": {"net_spin_μB": 2, "moments_in_the_atoms'_spheres_μB": {"W#2": 0.47, "W#3": 0.47, "W#4": 0.48}, "least_gap_within_one_spin_at_the_k_point_eV": 0.74, "energies_of_other_net_spins_above_it_unrelaxed_eV": {"0 μB, with every electron paired (opposed spins weren't tried, and may lie lower)": 0.36, "4 μB": 1.52}}, "top_of_the_host's_phonon_bands_in_r²SCAN": "449 cm⁻¹, from the force constants of a perfect cell of 120 sites. Those lack the long-range field of the longest longitudinal optical waves, which may lie higher, or in a gap. Without that field a gap among the optical bands can also close, and a mode in it then isn't listed.", "local_modes": [{"r²SCAN_wavenumber_cm⁻¹": 1188, "degeneracy": 1, "lies": "164% above the host's phonon bands", "shares_of_its_kinetic_energy": {"H#1": 0.99}, "moves_for_a_longest_of_1": {"H#1": "-0.01 0.01 -1.00"}, "changes_of_bonds_with_those_moves": {"H#1–W#2": 0.48, "H#1–W#3": 0.47, "H#1–W#4": 0.46, "H#1–S#5": 1.01}, "direction_of_H#1's_move": "1° from the c axis", "isotopes_in_r²SCAN": [{"change": "D in place of H at H#1", "wavenumber_cm⁻¹": 842, "shift_cm⁻¹": -345.5, "ratio_of_H's_to_D's": 1.41}], "by_method_cm⁻¹": {"r²SCAN": 1188, "HSE06": 1198, "PBEsol": 1147, "RPBE": 1158}, "methods'_range_as_%_of_their_mean": 4.4}, {"r²SCAN_wavenumber_cm⁻¹": 498, "degeneracy": 2, "split_in_this_cell_into_cm⁻¹": [500, 495], "lies": "11% above the host's phonon bands", "shares_of_its_kinetic_energy": {"H#1": 0.95}, "isotopes_in_r²SCAN": [{"change": "D in place of H at H#1", "no_value": "It then mixes with other modes, or no longer counts as local."}], "by_method_cm⁻¹": {"r²SCAN": 500, "HSE06": 472, "PBEsol": 560, "RPBE": 534}, "methods'_range_as_%_of_their_mean": 16.9}], "light_atoms_in_r²SCAN": [{"atom": "H#1", "neighbours_Å": {"W#2": 2.028, "W#3": 2.032, "W#4": 2.037, "S#5": 2.535}, "principal_axes": [{"axis": "0.01 -0.01 1.00", "force_constant_eV/Å²": 5.21, "own_wavenumber_cm⁻¹": 1185, "quartiles_cm⁻¹": [1190, 1190, 1190]}, {"axis": "-0.51 0.86 0.02", "force_constant_eV/Å²": 0.9, "own_wavenumber_cm⁻¹": 494, "quartiles_cm⁻¹": [500, 500, 500]}, {"axis": "0.86 0.51 0.00", "force_constant_eV/Å²": 0.88, "own_wavenumber_cm⁻¹": 488, "quartiles_cm⁻¹": [500, 500, 500]}], "harmonic_zero_point_energy_saved_by_D_meV": 39}], "bonds_by_method_Å": {"mean from H#1 to W#2, W#3 and W#4": {"r²SCAN": 2.032, "HSE06": 2.034, "PBEsol": 2.035, "RPBE": 2.036}}, "host_crystal": {"primitive_cell_Å": ["3.1530 0.0000 0.0000", "-1.5765 2.7306 0.0000", "0.0000 0.0000 12.3230"], "supercell_matrices": {"72 sites": [[-2, 2, 0], [-4, -2, 0], [1, 0, 1]]}}, "run_times": ["r²SCAN relaxation, force constants and local modes, in VASP, in the small cell (72 atoms): 3,084 s on 16 vCPUs (AMD EPYC).", "HSE06 relaxation and displacements, in VASP, in the small cell (72 atoms): 9,716 s on 32 vCPUs (Intel Xeon).", "PBEsol relaxation and displacements, in VASP, in the small cell (72 atoms): 766 s on 16 vCPUs (AMD EPYC).", "RPBE relaxation and displacements, in VASP, in the small cell (72 atoms): 779 s on 16 vCPUs (Intel Xeon).", "r²SCAN single point at another spin, in VASP, in the small cell, begun again by direct minimisation as density mixing had failed (72 atoms): 1,137 s on 16 vCPUs (AMD EPYC).", "r²SCAN single point at another spin, in VASP, in the small cell (72 atoms): 350 s on 16 vCPUs (AMD EPYC)."]}